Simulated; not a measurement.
{"formula": "RbNiRhBr6", "space_group": "P312", "property": "band gap", "method": {"name": "HSE06, without phonons or spin–orbit coupling", "program": "dft", "known_error": "In our tests on 44 magnetic insulators of 3d metals, HSE06 missed the measured gap, mostly an edge of absorption, by 0.7 eV on average, and was usually too wide."}, "notes": ["The least direct gap is taken within one spin.", "HSE06's band edges were sought on its k-mesh, at points where the ground state's bands lie at or near their edges, and where its own levels pointed to a narrower gap. So a place that symmetry doesn't fix is usually taken from those bands, and is only rough.", "Excitations within a partly filled d shell can absorb light far below this gap.", "Coordinates of k are in the reciprocal axes of the conventional cell.", "The remaining notes are on the crystal's structure and ground state.", "r²SCAN+U+rVV10 can choose the wrong magnetic order, or give one to a crystal that really has none."], "caution": "The crystal's structure or ground state is in some doubt; see the notes after the results.", "values": {"band_gap_eV": 3.04, "gap_type": "between opposite spins", "valence_top_at": "near k = (0.33, 0.33, 0.03)", "conduction_bottom_at": "near k = (0.21, 0.21, 0.39)", "least_direct_gap_eV": 3.09, "least_direct_gap_at": "near k = (0.33, 0.33, 0.16)", "sizes_of_the_largest_moments_within_atomic_spheres_μB": {"Ni": 1.65}}, "structure": {"cell": {"a": 6.478, "c": 7.705}, "sites": [["Rb", "1a", 0, 0, 0], ["Ni", "1d", "1/3", "2/3", 0.5], ["Rh", "1f", "2/3", "1/3", 0.5], ["Br", "6l", 0.3642, 0.0068, 0.3152]], "relaxed_in": "r²SCAN+U+rVV10 (U = 2.4 eV on Ni)", "starting_structure": "a calculated one from the Alexandria database"}, "ground_state": {"method": "r²SCAN+U+rVV10", "program": "dft", "energy_above_hull_meV_per_atom": 52, "band_gap_eV": 1.96, "magnetic_order": "ferromagnetic", "kind_of_order_is_decided_in_this_method": false}, "notes_on_the_results": {"notes": ["The valence top is in the minority spin, and the conduction bottom in the other.", "The remaining notes are on the crystal's structure and ground state.", "The magnetic order is undecided, since the lowest states are too close to rank with confidence."]}, "run_times": {"this_property": ["HSE06 single point with band energies (9 atoms, 24 k-points, bands at 3 k-points, spin-polarised): 54 s on 16 vCPUs (Intel Xeon)."]}}